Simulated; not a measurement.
{"pair": "Rh–Ba", "atomic_numbers": [45, 56], "series": ["Short-range repulsion between Rh and another atom", "Short-range repulsion between Ba and another atom"], "about": "The energy of two neutral atoms as they're pushed together, over that of the separate atoms in the same method. It sets how an ion scatters and slows in plasma etching, sputtering and implantation. Each value is that of the lowest electronic state found with the nuclei at rest. A real collision can be too fast to stay in that state, and can eject electrons, and in a solid the neighbours change the last few eV.", "method": "All-electron calculations in PySCF, spin-unrestricted, with scalar relativity (spin-free X2C), Gaussian nuclei, density fitting and no spin–orbit coupling. The basis is Dyall's uncontracted all-electron triple-zeta one, to which we added even-tempered diffuse functions, and d and f functions in its gaps. It has no counterpoise correction. Of the functionals, r²SCAN is the main one, and only ωB97M-V has a term for dispersion.", "search": "At each distance r²SCAN searched the spins and the numbers of filled σ, π, δ and φ orbitals, in the like double-zeta basis, with real orbitals and the symmetry C2v. It moved one electron at a time, tried the neighbouring distances' configurations and orbitals, and tried opposite spins on the two atoms. The other methods ranked up to twelve of its configurations within 2 eV of its lowest, in that basis. Its own lowest few and each of theirs were then run in the triple-zeta basis, where each method gives its lowest. They all start from r²SCAN's orbitals, so they can miss a state that it puts higher or lacks, as where Hartree–Fock would part the two spins further, or slide into another of the same symmetry. No solution's stability was tested, so one may be a saddle point, and too high. For each free atom, up to eight within 2 eV were run in every method. A d-block atom was also run from every high-spin filling of its s and d orbitals, and of their hybrids. Under about 100 eV, Hartree–Fock then made a like search of its own for the pair, and gives the lower of its two results. MP2 and CCSD(T) weren't run on that search's states.", "correlated_methods": "CCSD(T) is unrestricted MP2 in the triple-zeta basis, plus the difference between CCSD(T) and MP2 in the double-zeta one, without its highest empty orbitals. For the pair it's the lowest over the configurations that are lowest in r²SCAN, ωB97M-V or MP2. A run with an amplitude over 0.6 has broken down, and isn't counted, for the pair or for an atom. CCSD(T) also needs the same Hartree–Fock determinant in both bases. So under 100 eV it isn't given where a jump in the difference between their MP2 correlation energies suggests otherwise, as at about 0.2% of points. MP2 and CCSD(T) correlate the outer 25 of the 101 electrons, and are given only at distances where a gap still lies between those and the rest. In MP2 tests of four heavy pairs that freeze shallow shells, that raised the repulsion by up to 4% at 20 to 110 eV, and by up to 16% at a few eV.", "formulas": "ZBL, Kr–C and Molière aren't calculations of this pair. They're the general screened Coulomb formulas that simulators of sputtering and implantation use, with the last two on Firsov's screening length, as in SDTrimSP's manual (Mutzke et al., report IPP 2019-02).", "numerical_checks": "A sample of 89 pairs was searched again, about twice as widely. Atoms with open d shells are the hardest to search, and there is one such atom in 39 of those pairs, and two in 14. Of the sample's 1845 distances, the second search was over 0.05 eV lower at 5 (at worst by 0.08 eV, for Mg–La at 2.2 Å, or 4% of its energy of 2.11 eV), and the first at 4 (at worst by 0.12 eV, for Br–Zr at 2 Å, or 7.1% of its energy of -1.67 eV). At 24 test geometries of 12 pairs, a much finer grid, exact integrals on the same density, and dropping fewer nearly dependent functions each moved r²SCAN's repulsion by at most 0.004 eV, and at most 0.7%.", "lab_check": "This sort of pair hasn't been checked against measurements, which we have only for pairs of noble gases. Pairs of noble gases missed our check against 26 curves of 14 pairs, which were fitted to the scattering of fast beams between 1954 and 1974, and mostly come from one review (Leonas, Sov. Phys. Usp. 15, 266 (1973)). At the middles of those curves, from 0.4 to 78 eV, r²SCAN's closest approach is off by a mean 5.4% (the mark was 5%, the signed mean is +3.7% and the worst 13%), CCSD(T)'s by 5.4% and the ZBL formula's by 9.7%. In its changes between pairs, of a mean 0.61 Å, r²SCAN is off by 21% (the mark was a third), with the right sign in 219 of the 222 over 0.1 Å.", "doubts": ["Some of these results are doubtful; see the notes after them."], "free_atoms_in_r²SCAN": {"Rh": {"spin": 3, "highest_filled_level_eV": -4.94, "spin_in_other_methods": {"LDA": 1}}, "Ba": {"spin": 0, "highest_filled_level_eV": -3.21}}, "energies_eV": [{"distance_Å": 0.35, "r²SCAN": 9191.3, "LDA": 9166.6, "PBE0": 9186.5, "ωB97M-V": 9191.9, "Hartree–Fock": 9208.0, "ZBL": 9641.7, "Kr–C": 8889.6, "Molière": 10052.6}, {"distance_Å": 0.4, "r²SCAN": 6371.4, "LDA": 6351.7, "PBE0": 6368.8, "ωB97M-V": 6373.1, "Hartree–Fock": 6388.4, "ZBL": 6647.9, "Kr–C": 6086.4, "Molière": 7197.9}, {"distance_Å": 0.45, "r²SCAN": 4602.9, "LDA": 4585.6, "PBE0": 4601.5, "ωB97M-V": 4605.3, "Hartree–Fock": 4622.4, "ZBL": 4713.2, "Kr–C": 4279.0, "Molière": 5264.3}, {"distance_Å": 0.5, "r²SCAN": 3405.2, "LDA": 3389.0, "PBE0": 3404.1, "ωB97M-V": 3407.6, "Hartree–Fock": 3426.7, "ZBL": 3417.9, "Kr–C": 3075.0, "Molière": 3910.6}, {"distance_Å": 0.6, "r²SCAN": 1917.1, "LDA": 1904.1, "PBE0": 1916.8, "ωB97M-V": 1919.8, "Hartree–Fock": 1937.6, "MP2": 1925.3, "CCSD(T)": 1928.2, "ZBL": 1894.3, "Kr–C": 1673.4, "Molière": 2230.5}, {"distance_Å": 0.7, "r²SCAN": 1107.7, "LDA": 1097.5, "PBE0": 1108.1, "ωB97M-V": 1110.4, "Hartree–Fock": 1124.9, "MP2": 1113.2, "CCSD(T)": 1116.4, "ZBL": 1106.6, "Kr–C": 960.4, "Molière": 1311.9}, {"distance_Å": 0.8, "r²SCAN": 678.0, "LDA": 670.2, "PBE0": 678.8, "ωB97M-V": 680.7, "Hartree–Fock": 693.4, "MP2": 683.4, "CCSD(T)": 686.0, "ZBL": 672.4, "Kr–C": 572.7, "Molière": 788.4}, {"distance_Å": 0.9, "r²SCAN": 427.4, "LDA": 420.6, "PBE0": 428.1, "ωB97M-V": 429.8, "Hartree–Fock": 441.8, "MP2": 431.2, "CCSD(T)": 433.5, "ZBL": 421.4, "Kr–C": 351.2, "Molière": 481.4}, {"distance_Å": 1.0, "r²SCAN": 265.5, "LDA": 260.3, "PBE0": 266.2, "ωB97M-V": 267.6, "Hartree–Fock": 277.6, "MP2": 267.9, "CCSD(T)": 270.4, "ZBL": 271.0, "Kr–C": 219.9, "Molière": 297.7}, {"distance_Å": 1.1, "r²SCAN": 163.6, "LDA": 159.5, "PBE0": 164.3, "ωB97M-V": 165.3, "Hartree–Fock": 173.3, "MP2": 165.5, "CCSD(T)": 167.5, "ZBL": 178.3, "Kr–C": 139.8, "Molière": 185.9}, {"distance_Å": 1.2, "r²SCAN": 100.2, "LDA": 97.0, "PBE0": 100.8, "ωB97M-V": 101.6, "Hartree–Fock": 108.2, "MP2": 101.6, "CCSD(T)": 103.3, "ZBL": 119.7, "Kr–C": 89.91, "Molière": 117.1}, {"distance_Å": 1.3, "r²SCAN": 60.8, "LDA": 58.16, "PBE0": 61.41, "ωB97M-V": 62.04, "Hartree–Fock": 67.72, "MP2": 61.62, "CCSD(T)": 63.24, "ZBL": 81.87, "Kr–C": 58.38, "Molière": 74.26}, {"distance_Å": 1.4, "r²SCAN": 36.11, "LDA": 33.83, "PBE0": 36.69, "ωB97M-V": 37.22, "Hartree–Fock": 42.37, "MP2": 36.44, "CCSD(T)": 38.07, "ZBL": 56.93, "Kr–C": 38.18, "Molière": 47.38}, {"distance_Å": 1.5, "r²SCAN": 20.47, "LDA": 18.43, "PBE0": 21.03, "ωB97M-V": 21.51, "Hartree–Fock": 26.34, "MP2": 20.42, "CCSD(T)": 22.08, "ZBL": 40.2, "Kr–C": 25.13, "Molière": 30.38}, {"distance_Å": 1.6, "r²SCAN": 10.54, "LDA": 8.658, "PBE0": 11.09, "ωB97M-V": 11.53, "Hartree–Fock": 16.17, "MP2": 10.18, "CCSD(T)": 11.89, "ZBL": 28.78, "Kr–C": 16.62, "Molière": 19.57}, {"distance_Å": 1.8, "r²SCAN": 0.434, "LDA": -1.237, "PBE0": 1.014, "ωB97M-V": 1.418, "Hartree–Fock": 5.886, "MP2": -0.351, "CCSD(T)": 1.467, "ZBL": 15.29, "Kr–C": 7.359, "Molière": 8.211}, {"distance_Å": 2.0, "r²SCAN": -3.043, "LDA": -4.601, "PBE0": -2.443, "ωB97M-V": -2.036, "Hartree–Fock": 2.269, "MP2": -3.485, "CCSD(T)": -2.177, "ZBL": 8.444, "Kr–C": 3.302, "Molière": 3.488}, {"distance_Å": 2.2, "r²SCAN": -3.761, "LDA": -5.249, "PBE0": -3.159, "ωB97M-V": -2.77, "Hartree–Fock": 1.229, "MP2": -4.251, "CCSD(T)": -3.028, "ZBL": 4.805, "Kr–C": 1.497, "Molière": 1.497}], "closest_approach": {"about": "The turning point of a head-on collision with that energy in the centre-of-mass frame, by interpolating each method's energies.", "values": [{"energy_eV": 1, "distance_Å": {"r²SCAN": 1.78, "LDA": 1.732, "PBE0": 1.801, "ωB97M-V": 1.816, "MP2": 1.756, "CCSD(T)": 1.817, "ZBL": 2.797, "Kr–C": 2.303, "Molière": 2.296}, "formulas'_errors_in_%_of_r²SCAN's_distance": {"ZBL": 57.1, "Kr–C": 29.3, "Molière": 29.0}, "of_the_methods_but_Hartree–Fock": {"spread_in_%_of_r²SCAN's_distance": 4.8, "against_ZBL": "all stop the atoms closer together"}}, {"energy_eV": 3, "distance_Å": {"r²SCAN": 1.726, "LDA": 1.689, "PBE0": 1.74, "ωB97M-V": 1.75, "Hartree–Fock": 1.934, "MP2": 1.709, "CCSD(T)": 1.753, "ZBL": 2.374, "Kr–C": 2.024, "Molière": 2.035}, "formulas'_errors_in_%_of_r²SCAN's_distance": {"ZBL": 37.6, "Kr–C": 17.3, "Molière": 18.0}, "of_the_methods_but_Hartree–Fock": {"spread_in_%_of_r²SCAN's_distance": 3.7, "against_ZBL": "all stop the atoms closer together"}}, {"energy_eV": 10, "distance_Å": {"r²SCAN": 1.607, "LDA": 1.583, "PBE0": 1.614, "ωB97M-V": 1.62, "Hartree–Fock": 1.695, "MP2": 1.602, "CCSD(T)": 1.625, "ZBL": 1.942, "Kr–C": 1.724, "Molière": 1.754}, "formulas'_errors_in_%_of_r²SCAN's_distance": {"ZBL": 20.8, "Kr–C": 7.3, "Molière": 9.2}, "of_the_methods_but_Hartree–Fock": {"spread_in_%_of_r²SCAN's_distance": 2.6, "against_ZBL": "all stop the atoms closer together"}}, {"energy_eV": 30, "distance_Å": {"r²SCAN": 1.434, "LDA": 1.421, "PBE0": 1.437, "ωB97M-V": 1.44, "Hartree–Fock": 1.473, "MP2": 1.435, "CCSD(T)": 1.445, "ZBL": 1.587, "Kr–C": 1.457, "Molière": 1.503}, "formulas'_errors_in_%_of_r²SCAN's_distance": {"ZBL": 10.7, "Kr–C": 1.6, "Molière": 4.8}, "of_the_methods_but_Hartree–Fock": {"spread_in_%_of_r²SCAN's_distance": 1.7, "against_ZBL": "all stop the atoms closer together"}}, {"energy_eV": 100, "distance_Å": {"r²SCAN": 1.2, "LDA": 1.194, "PBE0": 1.202, "ωB97M-V": 1.203, "Hartree–Fock": 1.217, "MP2": 1.203, "CCSD(T)": 1.207, "ZBL": 1.247, "Kr–C": 1.176, "Molière": 1.234}, "formulas'_errors_in_%_of_r²SCAN's_distance": {"ZBL": 3.9, "Kr–C": -2.1, "Molière": 2.8}, "of_the_methods_but_Hartree–Fock": {"spread_in_%_of_r²SCAN's_distance": 1.1, "against_ZBL": "all stop the atoms closer together"}}, {"energy_eV": 300, "distance_Å": {"r²SCAN": 0.974, "LDA": 0.971, "PBE0": 0.975, "ωB97M-V": 0.976, "Hartree–Fock": 0.983, "MP2": 0.976, "CCSD(T)": 0.978, "ZBL": 0.977, "Kr–C": 0.933, "Molière": 0.998}, "formulas'_errors_in_%_of_r²SCAN's_distance": {"ZBL": 0.2, "Kr–C": -4.2, "Molière": 2.5}, "of_the_methods_but_Hartree–Fock": {"spread_in_%_of_r²SCAN's_distance": 0.8, "against_ZBL": "they disagree on the sign"}}, {"energy_eV": 1000, "distance_Å": {"r²SCAN": 0.72, "LDA": 0.718, "PBE0": 0.72, "ωB97M-V": 0.721, "Hartree–Fock": 0.723, "MP2": 0.721, "CCSD(T)": 0.722, "ZBL": 0.72, "Kr–C": 0.692, "Molière": 0.753}, "formulas'_errors_in_%_of_r²SCAN's_distance": {"ZBL": 0.0, "Kr–C": -3.8, "Molière": 4.6}, "of_the_methods_but_Hartree–Fock": {"spread_in_%_of_r²SCAN's_distance": 0.5, "against_ZBL": "they disagree on the sign"}}, {"energy_eV": 3000, "distance_Å": {"r²SCAN": 0.521, "LDA": 0.521, "PBE0": 0.521, "ωB97M-V": 0.522, "Hartree–Fock": 0.523, "ZBL": 0.521, "Kr–C": 0.504, "Molière": 0.546}, "formulas'_errors_in_%_of_r²SCAN's_distance": {"ZBL": 0.0, "Kr–C": -3.4, "Molière": 4.8}, "of_the_methods_but_Hartree–Fock": {"spread_in_%_of_r²SCAN's_distance": 0.2, "against_ZBL": "they disagree on the sign"}}]}, "momentum_transfer_cross_section": {"about": "The classical scattering integral of 1 − cos θ over the impact area, at that energy in the centre-of-mass frame, by our own quadrature. A calculated curve counts only where it's positive, so the pair's attraction is left out. The nuclear stopping is the energy that the moving atom loses to one at rest, integrated over the impact area, and so is that area times half its loss in a head-on collision. It's for the elements' mean masses, and leaves out electronic stopping.", "values": [{"energy_eV": 100, "area_Å²": {"r²SCAN": 5.11, "LDA": 5.05, "PBE0": 5.12, "ωB97M-V": 5.13, "MP2": 5.14, "CCSD(T)": 5.17, "ZBL": 5.63, "Kr–C": 4.94, "Molière": 5.38}, "formulas'_errors_in_%_of_r²SCAN's_area": {"ZBL": 10.3, "Kr–C": -3.2, "Molière": 5.3}, "nuclear_stopping": {"Rh on Ba": {"energy_in_the_laboratory_eV": 175, "eV_Å²": {"r²SCAN": 438.0, "ZBL": 483.0}}, "Ba on Rh": {"energy_in_the_laboratory_eV": 233, "eV_Å²": {"r²SCAN": 584.0, "ZBL": 644.0}}}}, {"energy_eV": 300, "area_Å²": {"r²SCAN": 3.47, "LDA": 3.44, "PBE0": 3.47, "ωB97M-V": 3.48, "MP2": 3.48, "CCSD(T)": 3.49, "ZBL": 3.52, "Kr–C": 3.2, "Molière": 3.61}, "formulas'_errors_in_%_of_r²SCAN's_area": {"ZBL": 1.7, "Kr–C": -7.7, "Molière": 4.2}, "nuclear_stopping": {"Rh on Ba": {"energy_in_the_laboratory_eV": 525, "eV_Å²": {"r²SCAN": 891.0, "ZBL": 906.0}}, "Ba on Rh": {"energy_in_the_laboratory_eV": 700, "eV_Å²": {"r²SCAN": 1190.0, "ZBL": 1210.0}}}}, {"energy_eV": 1000, "area_Å²": {"r²SCAN": 2.0, "LDA": 1.99, "PBE0": 2.0, "ωB97M-V": 2.01, "MP2": 2.01, "CCSD(T)": 2.02, "ZBL": 1.98, "Kr–C": 1.83, "Molière": 2.14}, "formulas'_errors_in_%_of_r²SCAN's_area": {"ZBL": -1.3, "Kr–C": -8.8, "Molière": 6.8}, "nuclear_stopping": {"Rh on Ba": {"energy_in_the_laboratory_eV": 1749, "eV_Å²": {"r²SCAN": 1720.0, "ZBL": 1690.0}}, "Ba on Rh": {"energy_in_the_laboratory_eV": 2334, "eV_Å²": {"r²SCAN": 2290.0, "ZBL": 2260.0}}}}, {"energy_eV": 3000, "area_Å²": {"r²SCAN": 1.09, "LDA": 1.08, "PBE0": 1.09, "ωB97M-V": 1.09, "ZBL": 1.08, "Kr–C": 1.0, "Molière": 1.19}, "formulas'_errors_in_%_of_r²SCAN's_area": {"ZBL": -0.9, "Kr–C": -7.7, "Molière": 9.5}, "nuclear_stopping": {"Rh on Ba": {"energy_in_the_laboratory_eV": 5248, "eV_Å²": {"r²SCAN": 2790.0, "ZBL": 2770.0}}, "Ba on Rh": {"energy_in_the_laboratory_eV": 7003, "eV_Å²": {"r²SCAN": 3730.0, "ZBL": 3690.0}}}}]}, "electronic_states": {"about": "In r²SCAN. The screening is the energy as a share of the bare nuclei's repulsion. The spin is the excess of electrons with one spin over those with the other, or 2S. Where S² is well over S(S + 1), the determinant mixes several spin states, and its spin needn't be the true ground state's. Other methods' spins are given where their lowest configuration's differs. A dipole is positive if the second atom's end is. The next configuration's energy is over the lowest's, and is given only where one that was run lies within 1 eV. It has to differ in its numbers of σ, π, δ or φ electrons, or of doubly filled orbitals.", "values": [{"distance_Å": 0.35, "screening": 0.0887, "electrons": "37 σ, 40 π, 20 δ, 4 φ", "spin": 1, "S²": 0.75, "highest_filled_level_eV": -4.98, "dipole_D": -1.32, "starts_tried": 5}, {"distance_Å": 0.4, "screening": 0.0702, "electrons": "37 σ, 40 π, 20 δ, 4 φ", "spin": 1, "S²": 0.75, "highest_filled_level_eV": -4.79, "dipole_D": -1.02, "starts_tried": 5}, {"distance_Å": 0.45, "screening": 0.0571, "electrons": "37 σ, 40 π, 20 δ, 4 φ", "spin": 1, "S²": 0.75, "highest_filled_level_eV": -4.14, "dipole_D": 0.34, "starts_tried": 7}, {"distance_Å": 0.5, "screening": 0.0469, "electrons": "37 σ, 40 π, 20 δ, 4 φ", "spin": 1, "S²": 0.75, "highest_filled_level_eV": -3.8, "dipole_D": 1.75, "starts_tried": 17}, {"distance_Å": 0.6, "screening": 0.0317, "electrons": "38 σ, 42 π, 20 δ, 1 φ", "spin": 3, "S²": 3.76, "highest_filled_level_eV": -5.5, "dipole_D": -1.24, "spin_in_other_methods": {"Hartree–Fock": 5, "MP2": 5}, "next_configuration_eV": 0.12, "starts_tried": 23}, {"distance_Å": 0.7, "screening": 0.0214, "electrons": "39 σ, 44 π, 18 δ", "spin": 3, "S²": 3.76, "highest_filled_level_eV": -3.27, "dipole_D": 2.85, "next_configuration_eV": 0.09, "starts_tried": 27}, {"distance_Å": 0.8, "screening": 0.0149, "electrons": "39 σ, 45 π, 17 δ", "spin": 3, "S²": 3.76, "highest_filled_level_eV": -2.75, "dipole_D": 1.35, "spin_in_other_methods": {"LDA": 1, "MP2": 1}, "next_configuration_eV": 0.29, "starts_tried": 25}, {"distance_Å": 0.9, "screening": 0.0106, "electrons": "41 σ, 44 π, 16 δ", "spin": 1, "S²": 0.75, "highest_filled_level_eV": -2.33, "dipole_D": -1.87, "next_configuration_eV": 0.87, "starts_tried": 17}, {"distance_Å": 1.0, "screening": 0.00732, "electrons": "41 σ, 44 π, 16 δ", "spin": 1, "S²": 0.76, "highest_filled_level_eV": -2.61, "dipole_D": 0.7, "starts_tried": 9}, {"distance_Å": 1.1, "screening": 0.00496, "electrons": "41 σ, 44 π, 16 δ", "spin": 1, "S²": 0.76, "highest_filled_level_eV": -2.7, "dipole_D": 2.3, "starts_tried": 6}, {"distance_Å": 1.2, "screening": 0.00331, "electrons": "41 σ, 44 π, 16 δ", "spin": 1, "S²": 0.75, "highest_filled_level_eV": -2.71, "dipole_D": 3.46, "starts_tried": 6}, {"distance_Å": 1.3, "screening": 0.00218, "electrons": "41 σ, 44 π, 16 δ", "spin": 1, "S²": 0.75, "highest_filled_level_eV": -2.68, "dipole_D": 4.23, "starts_tried": 6}, {"distance_Å": 1.4, "screening": 0.00139, "electrons": "41 σ, 44 π, 16 δ", "spin": 1, "S²": 0.75, "highest_filled_level_eV": -2.66, "dipole_D": 4.78, "starts_tried": 6}, {"distance_Å": 1.5, "screening": 0.000846, "electrons": "41 σ, 44 π, 16 δ", "spin": 1, "S²": 0.75, "highest_filled_level_eV": -2.65, "dipole_D": 5.2, "starts_tried": 6}, {"distance_Å": 1.6, "screening": 0.000465, "electrons": "41 σ, 44 π, 16 δ", "spin": 1, "S²": 0.75, "highest_filled_level_eV": -2.66, "dipole_D": 5.48, "starts_tried": 8}, {"distance_Å": 1.8, "screening": 2.16e-05, "electrons": "41 σ, 44 π, 16 δ", "spin": 1, "S²": 0.75, "highest_filled_level_eV": -2.75, "dipole_D": 5.65, "starts_tried": 13}, {"distance_Å": 2.0, "screening": -0.000168, "electrons": "41 σ, 44 π, 16 δ", "spin": 1, "S²": 0.75, "highest_filled_level_eV": -2.9, "dipole_D": 5.46, "starts_tried": 14}, {"distance_Å": 2.2, "screening": -0.000228, "electrons": "41 σ, 44 π, 16 δ", "spin": 1, "S²": 0.75, "highest_filled_level_eV": -3.04, "dipole_D": 5.17, "starts_tried": 14}]}, "convergence_with_the_basis": [{"distance_Å": 0.5, "r²SCAN_eV": {"double_zeta": 3459.4, "triple_zeta": 3405.2, "quadruple_zeta": 3381.4}, "triple_over_quadruple_in_%": 0.7}, {"distance_Å": 1.0, "r²SCAN_eV": {"double_zeta": 273.0, "triple_zeta": 265.5, "quadruple_zeta": 264.0}, "triple_over_quadruple_in_%": 0.6}, {"distance_Å": 1.4, "r²SCAN_eV": {"double_zeta": 37.51, "triple_zeta": 36.11, "quadruple_zeta": 35.78}, "triple_over_quadruple_in_%": 0.9}, {"distance_Å": 1.6, "r²SCAN_eV": {"double_zeta": 11.15, "triple_zeta": 10.54, "quadruple_zeta": 10.36}, "triple_over_quadruple_in_%": 1.7}], "against_VASP": {"about": "How close VASP's PAW files can come. These are other runs than those above: r²SCAN without spin and with Fermi smearing of 0.3 eV, for the pair and its atoms, so that both codes treat spin and occupations alike. The values are free energies. VASP had its PBE-made files, a cubic box of 11 Å and the stated cutoff. Its error is against PySCF with all electrons, and includes those of its frozen cores, its overlapping spheres, its cutoff and its box, and that of PySCF's basis. The box's reached 3.5% in tests with Cs, at 3 eV. VASP's error is given as a percentage only where the all-electron repulsion is over 3 eV. A null is a run that didn't converge or finish, as VASP's may not where its spheres overlap far.", "values": [{"distance_Å": 1.1, "all_electrons_eV": 163.4, "VASP_eV": {"Rh and Ba_sv at 400 eV": 155.4, "Rh_pv and Ba_sv at 400 eV": 218.8, "Rh_sv_GW and Ba_sv_GW at 900 eV": 166.8}, "error_in_%": {"Rh and Ba_sv at 400 eV": -4.9, "Rh_pv and Ba_sv at 400 eV": 33.9, "Rh_sv_GW and Ba_sv_GW at 900 eV": 2.1}}, {"distance_Å": 1.2, "all_electrons_eV": 100.0, "VASP_eV": {"Rh and Ba_sv at 400 eV": 110.6, "Rh_pv and Ba_sv at 400 eV": 148.7, "Rh_sv_GW and Ba_sv_GW at 900 eV": 103.1}, "error_in_%": {"Rh and Ba_sv at 400 eV": 10.6, "Rh_pv and Ba_sv at 400 eV": 48.7, "Rh_sv_GW and Ba_sv_GW at 900 eV": 3.1}}, {"distance_Å": 1.3, "all_electrons_eV": 60.66, "VASP_eV": {"Rh and Ba_sv at 400 eV": 77.61, "Rh_pv and Ba_sv at 400 eV": 97.98, "Rh_sv_GW and Ba_sv_GW at 900 eV": 62.4}, "error_in_%": {"Rh and Ba_sv at 400 eV": 27.9, "Rh_pv and Ba_sv at 400 eV": 61.5, "Rh_sv_GW and Ba_sv_GW at 900 eV": 2.9}}, {"distance_Å": 1.4, "all_electrons_eV": 35.98, "VASP_eV": {"Rh and Ba_sv at 400 eV": 51.71, "Rh_pv and Ba_sv at 400 eV": 61.94, "Rh_sv_GW and Ba_sv_GW at 900 eV": 36.78}, "error_in_%": {"Rh and Ba_sv at 400 eV": 43.7, "Rh_pv and Ba_sv at 400 eV": 72.1, "Rh_sv_GW and Ba_sv_GW at 900 eV": 2.2}}, {"distance_Å": 1.5, "all_electrons_eV": 20.35, "VASP_eV": {"Rh and Ba_sv at 400 eV": 32.44, "Rh_pv and Ba_sv at 400 eV": 37.24, "Rh_sv_GW and Ba_sv_GW at 900 eV": 20.68}, "error_in_%": {"Rh and Ba_sv at 400 eV": 59.4, "Rh_pv and Ba_sv at 400 eV": 83.0, "Rh_sv_GW and Ba_sv_GW at 900 eV": 1.6}}, {"distance_Å": 1.6, "all_electrons_eV": 10.41, "VASP_eV": {"Rh and Ba_sv at 400 eV": 18.93, "Rh_pv and Ba_sv at 400 eV": 20.96, "Rh_sv_GW and Ba_sv_GW at 900 eV": 10.53}, "error_in_%": {"Rh and Ba_sv at 400 eV": 81.8, "Rh_pv and Ba_sv at 400 eV": 101.4, "Rh_sv_GW and Ba_sv_GW at 900 eV": 1.1}}, {"distance_Å": 1.8, "all_electrons_eV": 0.277, "VASP_eV": {"Rh and Ba_sv at 400 eV": 4.115, "Rh_pv and Ba_sv at 400 eV": 4.344, "Rh_sv_GW and Ba_sv_GW at 900 eV": 0.286}}, {"distance_Å": 2.0, "all_electrons_eV": -3.25, "VASP_eV": {"Rh and Ba_sv at 400 eV": -1.489, "Rh_pv and Ba_sv at 400 eV": -1.492, "Rh_sv_GW and Ba_sv_GW at 900 eV": -3.24}}, {"distance_Å": 2.2, "all_electrons_eV": -4.045, "VASP_eV": {"Rh and Ba_sv at 400 eV": -3.185, "Rh_pv and Ba_sv at 400 eV": -3.189, "Rh_sv_GW and Ba_sv_GW at 900 eV": -4.026}}, {"distance_Å": 2.4, "all_electrons_eV": -3.896, "VASP_eV": {"Rh and Ba_sv at 400 eV": -3.471, "Rh_pv and Ba_sv at 400 eV": -3.462, "Rh_sv_GW and Ba_sv_GW at 900 eV": -3.871}}]}, "notes_on_the_results": {"doubts": ["At 0.7, 2, 2.2 Å a coupled-cluster amplitude is over 0.25, so one determinant describes the pair poorly, and MP2 and CCSD(T) are less sure there.", "At 1.6, 1.8 Å MP2 is over 1.5 eV and over 10% from CCSD(T), so its second order isn't enough there."]}, "run_times": ["a free atom's levels in PySCF, in r²SCAN and then Hartree–Fock, to choose its frozen core, 2 runs (1 atoms): 6 to 23 s each on 16 vCPUs (AMD EPYC).", "all-electron runs of a free atom in PySCF: a search of its configurations in r²SCAN, and then LDA, PBE0, ωB97M-V, Hartree–Fock, MP2 and CCSD(T), 2 runs (1 atoms): 113 to 264 s each on 16 vCPUs (AMD EPYC).", "all-electron runs of the pair at each distance in PySCF: a search of its configurations in r²SCAN, and then LDA, PBE0, ωB97M-V, Hartree–Fock, MP2 and CCSD(T) (2 atoms): 6,261 s on 32 vCPUs (AMD EPYC).", "a search of the pair's configurations, in all-electron Hartree–Fock in PySCF (2 atoms): 1,568 s on 32 vCPUs (Intel Xeon).", "all-electron runs of a free atom in PySCF, from each high-spin filling of its s and d orbitals: r²SCAN, LDA, PBE0, ωB97M-V, Hartree–Fock, MP2 and CCSD(T) (1 atoms): 146 s on 16 vCPUs (AMD EPYC).", "all-electron r²SCAN single points without spin in PySCF, of the pair and its atoms (2 atoms): 212 s on 16 vCPUs (AMD EPYC)."]}